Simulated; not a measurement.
{"formula": "NaFeO2", "space_group": "R-3m", "property": "lattice thermal conductivity", "of": {"temperature_K": 600}, "method": {"name": "the phonons' Boltzmann equation with three-phonon, four-phonon and isotope scattering but none by spins, and wave-like tunnelling between branches, on forces from r²SCAN+U", "program": "The DFT code, phono3py 4.13 and FourPhonon 1.3, with our own scripts for the force constants", "known_error": "In our test of r²SCAN near 300 K on 7 crystals with such strongly damped phonons, it was typically a factor of 1.4 from the measured value, and mostly too low. None of those was a metal or a magnet, or held hydrogen."}, "notes": ["The crystal is taken as perfectly ordered, and any mixing of its elements on one kind of site, as in a solid solution, would usually lower the conductivity, and greatly if their masses differ widely.", "The conductivity is a mean over directions, for the perfect lattice as it is at 0 K, whether or not that survives to this temperature.", "The force constants were fitted to the forces in 78 randomly displaced supercells, with Born charges found by perturbation theory with PBEsol+U, on the crystal as relaxed in that, with a U of 3.5 eV on Fe.", "The forces are those of the antiferromagnetic state that was calculated, at 0 K. Heat that the spins carry is left out, and so is their scattering of phonons. That scattering would lower the lattice's part, above all where the spins are disordered. In our test at 300 K, MnF₂, MnO and MnTe, and NiO and Fe₂O₃ with a U, came out at 0.7 to 1.4 times their measured conductivities, but Cr₂O₃ at 3.4 times.", "The strongest bonds set the cubic forces' share, which says little of a loosely held atom.", "The carriers' medians are weighted by the heat that each mode carries, and that of the free path needn't be the product of the other two. These medians follow whichever modes still carry the heat, so more scattering can raise them.", "Branches are counted from the lowest at each wavevector.", "The phonons' mesh has 3,969 wavevectors, and a listed mode's share of the heat is that of all its equivalent wavevectors together. The modes nearest Γ also stand for the longer waves that the mesh misses, so their shares, and those of the lowest frequencies, depend on the mesh.", "Tunnelling between branches is in the conductivity, and is left out of the shares of the heat and of the medians.", "The heat capacity and the diffusivity too are the vibrations' alone.", "Wavevectors q are in the reciprocal axes of the conventional cell.", "The remaining notes are on the crystal's structure and ground state.", "In our tests on oxides, the gap in r²SCAN with a U missed measured ones by 0.5 eV on average, and was about as often too wide as too narrow.", "r²SCAN+U can choose the wrong magnetic order, or give one to a crystal that really has none."], "caution": "Some of these results are doubtful; see the notes after them.", "values": {"conductivity_W_per_m_K": 5.3, "conductivity_by_axis_W_per_m_K": {"a": 6.2, "b": 6.2, "c": 3.5}, "isotopically_pure_conductivity_W_per_m_K": 5.3, "conductivity_in_100_nm_grains_W_per_m_K": 4.4, "conductivity_by_axis_within_one_100_nm_grain_W_per_m_K": {"a": 5.3, "b": 5.3, "c": 2.6}, "frequency_below_which_heat_is_carried_in_100_nm_grains_cm-1": {"50%": 140, "90%": 288}, "percent_of_heat_by_the_lowest_three_branches_in_100_nm_grains": 72, "lattice_thermal_diffusivity_mm2_per_s": 1.4, "isochoric_heat_capacity_MJ_per_m3_K": 3.68, "heat_carriers": {"median_free_path_nm": 8.0, "median_speed_km_per_s": 3.9, "median_lifetime_ps": 1.9, "percent_of_heat_capacity_that_carries_half_the_heat": 1.7}, "frequency_below_which_heat_is_carried_cm-1": {"50%": 122, "90%": 265}, "percent_of_heat_by_frequency_cm-1": {"0 to 50": 20, "50 to 100": 21, "100 to 150": 20, "150 to 200": 13, "200 to 250": 13, "250 to 300": 4, "300 to 350": 2, "350 to 400": 2, "over 400": 4}, "percent_of_heat_by_branch": {"1": 15, "2": 34, "3": 28, "4": 8, "5": 7, "6": 2, "7 to 12": 6}, "modes_that_carry_the_most_heat": [{"branch": 3, "at": "q = (1/21, 0, 0)", "equivalent_wavevectors": 6, "frequency_cm-1": 48, "speed_km_per_s": 7.9, "lifetime_ps": 16, "percent_of_heat": 5.1}, {"branch": 2, "at": "q = (1/21, 0, 0)", "equivalent_wavevectors": 6, "frequency_cm-1": 28, "speed_km_per_s": 4.5, "lifetime_ps": 30, "percent_of_heat": 3.1}, {"branch": 2, "at": "q = (0, 1/21, 1/3)", "equivalent_wavevectors": 6, "frequency_cm-1": 43, "speed_km_per_s": 4.6, "lifetime_ps": 27, "percent_of_heat": 2.8}, {"branch": 2, "at": "q = (1/21, 0, 1/3)", "equivalent_wavevectors": 6, "frequency_cm-1": 43, "speed_km_per_s": 4.5, "lifetime_ps": 24, "percent_of_heat": 2.5}, {"branch": 3, "at": "q = (0, 0, 1/3)", "equivalent_wavevectors": 2, "frequency_cm-1": 48, "speed_km_per_s": 6.8, "lifetime_ps": 23, "percent_of_heat": 2.4}, {"branch": 3, "at": "q = (0, 1/21, 1/3)", "equivalent_wavevectors": 6, "frequency_cm-1": 63, "speed_km_per_s": 6.8, "lifetime_ps": 7.6, "percent_of_heat": 1.7}, {"branch": 3, "at": "q = (1/21, 1/21, 0)", "equivalent_wavevectors": 6, "frequency_cm-1": 83, "speed_km_per_s": 7.7, "lifetime_ps": 5.2, "percent_of_heat": 1.2}, {"branch": 1, "at": "q = (1/21, 0, 1/3)", "equivalent_wavevectors": 6, "frequency_cm-1": 38, "speed_km_per_s": 4.0, "lifetime_ps": 15, "percent_of_heat": 1.2}], "heat_capacity_weighted_anharmonic_linewidth_percent_of_frequency": 5.7, "cubic_forces_at_classical_thermal_displacements_percent_of_harmonic": 24, "four_phonon_percent_of_heat_carrying_phonons_scattering": 13, "tunnelling_percent_of_conductivity": 7}, "structure": {"cell": {"a": 3.029, "c": 16.04}, "sites": [["Na", "3a", 0, 0, 0], ["Fe", "3b", 0, 0, 0.5], ["O", "6c", 0, 0, 0.2344]], "relaxed_in": "r²SCAN+U (U = 2.5 eV on Fe)", "starting_structure": "a calculated one from the Materials Project"}, "ground_state": {"method": "r²SCAN+U", "program": "dft", "energy_above_hull_meV_per_atom": 0, "magnetic_order": "antiferromagnetic"}, "notes_on_the_results": {"notes": ["The conductivity would be 15% higher without four-phonon scattering, and 2% lower in the relaxation-time approximation.", "Our own correction for the longest sound waves, which phono3py's mesh samples poorly, gives 8% of the conductivity.", "The grains' walls are taken to scatter every phonon. The conductivity in grains includes 0.39 W/(m K) of tunnelling, which was calculated again with the walls' scattering added to the modes' widths. The values by axis within one grain include tunnelling.", "Tunnelling isn't calculated again for the mean values without four-phonon scattering and with one isotope of each element, but is held at 0.39 W/(m K).", "By the fitted force constants, the lowest optical mode at Γ is 176 cm⁻¹, moving the atoms mostly perpendicular to c, with 70% of its kinetic energy on Na and 30% on Fe; and the lowest mode of the waves that double the cell, at q = (0, 0, 3/2), is 86 cm⁻¹, moving the atoms mostly perpendicular to c, with 75% of its kinetic energy on Fe and 25% on O. A mode can be low because its atoms are heavy, so these shares needn't show which atom is held most loosely.", "At 600 K its phonons are strongly damped. Heat then also shifts their frequencies, which is left out, and can change the value by a third or more.", "A separate calculation of its harmonic spectrum, by frozen waves, found no imaginary mode at its own wavevectors."]}, "run_times": {"this_property": ["Drawing of randomly displaced supercells: 1 s on 4 vCPUs (AMD EPYC).", "r²SCAN+U single point, 33 runs (spin-polarised): from 5 s (24 atoms, 24 k-points) to 43 s (40 atoms, 45 k-points) on 16 vCPUs, summing to 7.7 min.", "r²SCAN+U single point, 49 runs (spin-polarised): from 15 s (24 atoms, 24 k-points) to 4.9 min (40 atoms, 24 k-points) on 4 vCPUs, summing to 43 min.", "PBEsol+U single point, 2 runs (8 atoms, spin-polarised): 4 s (121 k-points) and 7 s (432 k-points) on 4 vCPUs (Intel Xeon 6975P-C).", "PBEsol+U relaxation (8 atoms, 121 k-points, spin-polarised, 5 steps): 8 s on 4 vCPUs (Intel Xeon Platinum 8488C).", "PBEsol+U single point with band energies, 3 runs (8 atoms, 432 k-points, spin-polarised): from 6 s (bands at 11 k-points) to 22 s (bands at 89 k-points) on 4 vCPUs (Intel Xeon), summing to 42 s.", "PBEsol+U DFPT permittivity and Born charges with their ground state (8 atoms, 289 k-points, further k-points of its own for the field's response, spin-polarised): 1.7 min on 4 vCPUs (Intel Xeon Platinum 8488C).", "phono3py and FourPhonon, phonon Boltzmann transport with three-phonon scattering and randomly sampled four-phonon processes, after a fit of force constants to given forces (4 atoms, 3,969 three-phonon q-points): 4.5 min on 16 vCPUs (AMD EPYC).", "Together these used 6.3 vCPU-hours."]}}